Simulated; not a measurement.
{"formula": "TiTa5C3", "space_group": "C2/m", "property": "optical response and colour of a metal", "method": {"name": "r²SCAN", "program": "dft", "known_error": "In our tests on 21 metals, its reflectance near 633 nm missed the measured one by 4 percentage points in the median, but by 19 to 28 in copper, TiN and AuAl₂, and in an earlier test by 38 in VN."}, "notes": ["The spectrum is that of independent particles, without local fields or spin–orbit coupling. The free electrons' damping isn't calculated, but taken as 0.1 eV. The transitions between bands are smeared by 0.1 eV, and their lifetimes, which would smooth peaks and dips, are left out.", "A reflectance is a flat surface's at normal incidence, and the colour is that of its mirror reflection in daylight. They and ε are means over polarisations. The film is free-standing and has that mean ε, and the sunlight is AM1.5G. The sphere is far smaller than the wavelength, and a value for a range is a mean over photon energy.", "The lowest plasmon is taken as the first energy at which ε₁ rises through zero with an ε₂ under 2, or under 5 if that zero is sharp. The strongest peak of energy loss can lie far higher. Over 8 eV ε₁ often grazes zero, so the plasmon can be many eV wide, and another zero could have counted. Its energy hasn't been tested against measurement."], "values": {"unscreened_plasma_energy_of_free_electrons_eV": 4.27, "least_unscreened_plasma_energy_over_polarisations_eV": 3.61, "polarisation_of_plasmon_and_onset": "in the direction in which the crystal conducts best", "lowest_plasmon_eV": 21.91, "interband_onset_eV": null, "reflectance_percent": {"450 nm": 48, "550 nm": 48, "633 nm": 49, "650 nm": 49}, "permittivity_at_633_nm": {"ε1": 5.6, "ε2": 19}, "interband_ε2": {"0.5 eV": 44, "0.75 eV": 31, "1 eV": 24, "1.25 eV": 19, "1.5 eV": 18, "2 eV": 19, "3 eV": 16, "5 eV": 9.5}, "colour_CIELAB": {"L*": 75, "a*": 1, "b*": 1, "C*": 1}, "sunlight_absorbed_by_an_opaque_piece_percent": 46, "daylight_through_a_10_nm_film_percent": 25, "width_of_hyperbolic_range_eV": 0.0, "absorption_of_a_small_sphere_in_water_um2_per_um3": {"400 to 700 nm": 13, "700 to 1350 nm": 6.6}, "mean_interband_ε2_from_800_to_2500_nm": 25}, "structure": {"cell": {"a": 9.599, "b": 7.268, "c": 7.878, "beta": 114.99}, "sites": [["Ti", "4i", 0.0986, 0, 0.303], ["Ta", "4g", 0, 0.2934, 0], ["Ta", "4i", 0.234, 0, 0.0312], ["Ta", "4i", 0.4313, 0, 0.6361], ["Ta", "8j", 0.1647, 0.2055, 0.6649], ["C", "2a", 0, 0, 0], ["C", "2c", 0, 0, 0.5], ["C", "4i", 0.3308, 0, 0.3342], ["C", "4i", 0.3327, 0, 0.8333]], "relaxed_in": "r²SCAN", "starting_structure": "a calculated one from the Alexandria database"}, "ground_state": {"method": "r²SCAN", "program": "dft", "energy_above_hull_meV_per_atom": 115, "magnetic_order": "none"}, "notes_on_the_results": {"notes": ["The free electrons' plasma energy is 4.27 eV (5.2 at 49° from a, 3.9 along b and 3.6 at 24° from c). The plasmon is given for light polarised in the direction in which the crystal conducts best. That polarisation's ε₁ first rises through zero at 1.53 eV, but with an ε₂ of 15 that is too damped to count as a plasmon. The lowest zero that is sharp, or has little loss, is the plasmon at 21.91 eV.", "For light polarised in the direction in which the crystal conducts best, the ε₂ of the transitions between bands is already over 1 at 0.3 eV, the lowest energy that is looked at, so no onset is given. A clear window, in which it stays under 1 just above the plasmon, is looked for only where the plasmon lies under 5 eV.", "The absorption of a small sphere of it in water has no strong, clear peak between 0.5 and 5 eV, but rises to 47 μm² per μm³ by 5 eV. The sphere's plasmon needs ε₁ near −3.5 and a small ε₂.", "From 5.82 eV to 6.56 eV, ε₁ is negative for one polarisation and positive for another, and that is the widest of several such stretches. But to count as hyperbolic it has to be larger in size than ε₂ in both, and no such range is 0.05 eV wide. Within that stretch it comes nearest at 6.32 eV, where ε is −0.58 + 8.7i at 36° from a and 0.55 + 8.4i along b."]}, "run_times": {"this_property": ["r²SCAN single point with independent-particle optics (18 atoms, 245 k-points, 230 bands, k·p interpolation between the k-points): 1.8 min on 16 vCPUs (AMD EPYC)."]}}